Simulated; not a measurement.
{"series": "Permittivity and gap: perovskite SrZrO₃ with 4 M for Zr in 8 formula units, with its cations in a quasi-random order, stress-free", "what_changes": "M", "about": "These values are gathered from the members' own records, and the series may have further members that aren't given here. A pair of members is compared in the methods that have both. The methods disagree on it if two put it in opposite orders, each by more than any stated margin, and it's otherwise too close to tell if one is within that margin. Signs are counted likewise. A percentage is null where the mean size is within the margin. Agreement between methods doesn't show that they're right.", "quantities": [{"quantity": "1000 over the mean static permittivity", "methods_and_checks": ["DFT in VASP at 0 K, in small ordered cells, from structures that the learned potential PET-MAD proposed. Each functional has its own relaxations. A ferroelectric cell's permittivity is that of one frozen domain. So a dopant or strain that makes it more polar can lower it here, and yet raise it at room temperature, by bringing the Curie point nearer. No such permittivity has a check against measurements. Of the checks against measurements that bear on such cells, r²SCAN+rVV10 passed 2 and missed 1, as the members' records say. It missed the check of changes with doping and alloying. A doped cell is one arrangement in one shape of cell, either of which can decide the sign of a change."], "members": [{"member": "Hf", "note": "As the cell repeats, its added Hf atoms form an endless network of sites under 4 Å apart.", "r²SCAN+rVV10": 32.6, "PBEsol": 29.6, "LDA": 33.1}, {"member": "Sn", "note": "As the cell repeats, its added Sn atoms form an endless network of sites under 4 Å apart.", "r²SCAN+rVV10": 44.7, "PBEsol": 42.1, "LDA": 45.6}], "agreement": {"margin": 0.5, "all methods": {"on_each_member's_sign": {"agree": 2, "disagree": 0}, "on_each_pair's_order": {"agree": 1, "disagree": 0}}, "PBEsol against r²SCAN+rVV10": {"on_each_member's_sign": {"agree": 2, "disagree": 0}, "on_each_pair's_order": {"agree": 1, "disagree": 0}, "mean_difference": -2.8, "mean_absolute_difference_as_percent_of_the_mean_size": 7.2, "mean_absolute_difference_in_changes_between_members_as_percent_of_their_mean_size": 3.3}, "LDA against r²SCAN+rVV10": {"on_each_member's_sign": {"agree": 2, "disagree": 0}, "on_each_pair's_order": {"agree": 1, "disagree": 0}, "mean_difference": 0.7, "mean_absolute_difference_as_percent_of_the_mean_size": 1.8, "mean_absolute_difference_in_changes_between_members_as_percent_of_their_mean_size": 3.3}}}, {"quantity": "the permittivity between fields of ±1 MV/cm along the most polarisable axis", "methods_and_checks": ["DFT in VASP at 0 K, in small ordered cells, from structures that the learned potential PET-MAD proposed. Each functional has its own relaxations. For such cells it has no check against measurements. A doped cell is one arrangement in one shape of cell, either of which can decide the sign of a change."], "members": [{"member": "Hf", "note": "As the cell repeats, its added Hf atoms form an endless network of sites under 4 Å apart.", "r²SCAN+rVV10": 31.6, "PBEsol": 35.2, "LDA": 32.1}, {"member": "Sn", "note": "As the cell repeats, its added Sn atoms form an endless network of sites under 4 Å apart.", "r²SCAN+rVV10": 23.0, "PBEsol": 25.1, "LDA": 23.0}], "agreement": {"margin": 0.9, "all methods": {"on_each_member's_sign": {"agree": 2, "disagree": 0}, "on_each_pair's_order": {"agree": 1, "disagree": 0}}, "PBEsol against r²SCAN+rVV10": {"on_each_member's_sign": {"agree": 2, "disagree": 0}, "on_each_pair's_order": {"agree": 1, "disagree": 0}, "mean_difference": 2.85, "mean_absolute_difference_as_percent_of_the_mean_size": 10.4, "mean_absolute_difference_in_changes_between_members_as_percent_of_their_mean_size": 17.4}, "LDA against r²SCAN+rVV10": {"on_each_member's_sign": {"agree": 2, "disagree": 0}, "on_each_pair's_order": {"agree": 1, "disagree": 0}, "mean_difference": 0.25, "mean_absolute_difference_as_percent_of_the_mean_size": 0.9, "mean_absolute_difference_in_changes_between_members_as_percent_of_their_mean_size": 5.8}}}, {"quantity": "the gap, in eV", "methods_and_checks": ["DFT in VASP at 0 K, in small ordered cells, from structures that the learned potential PET-MAD proposed. Each functional has its own relaxations, but for the hybrids and any G₀W₀, which are on the r²SCAN+rVV10 structures. Of the checks against measurements that bear on such cells, HSE06 passed 1 and missed none, as the members' records say. A doped cell is one arrangement in one shape of cell, either of which can decide the sign of a change."], "members": [{"member": "Hf", "note": "As the cell repeats, its added Hf atoms form an endless network of sites under 4 Å apart.", "r²SCAN+rVV10": 4.48, "PBEsol": 3.94, "LDA": 3.93, "HSE06": 5.55, "dielectric-dependent hybrid": 6.03}, {"member": "Sn", "note": "As the cell repeats, its added Sn atoms form an endless network of sites under 4 Å apart.", "r²SCAN+rVV10": 4.01, "PBEsol": 3.26, "LDA": 3.51, "HSE06": 5.03, "dielectric-dependent hybrid": 5.53}], "agreement": {"margin": 0.02, "all methods": {"on_each_member's_sign": {"agree": 2, "disagree": 0}, "on_each_pair's_order": {"agree": 1, "disagree": 0}}, "PBEsol against r²SCAN+rVV10": {"on_each_member's_sign": {"agree": 2, "disagree": 0}, "on_each_pair's_order": {"agree": 1, "disagree": 0}, "mean_difference": -0.645, "mean_absolute_difference_as_percent_of_the_mean_size": 15.2, "mean_absolute_difference_in_changes_between_members_as_percent_of_their_mean_size": 44.7}, "LDA against r²SCAN+rVV10": {"on_each_member's_sign": {"agree": 2, "disagree": 0}, "on_each_pair's_order": {"agree": 1, "disagree": 0}, "mean_difference": -0.525, "mean_absolute_difference_as_percent_of_the_mean_size": 12.4, "mean_absolute_difference_in_changes_between_members_as_percent_of_their_mean_size": 10.6}, "HSE06 against r²SCAN+rVV10": {"on_each_member's_sign": {"agree": 2, "disagree": 0}, "on_each_pair's_order": {"agree": 1, "disagree": 0}, "mean_difference": 1.04, "mean_absolute_difference_as_percent_of_the_mean_size": 24.6, "mean_absolute_difference_in_changes_between_members_as_percent_of_their_mean_size": 10.6}, "dielectric-dependent hybrid against r²SCAN+rVV10": {"on_each_member's_sign": {"agree": 2, "disagree": 0}, "on_each_pair's_order": {"agree": 1, "disagree": 0}, "mean_difference": 1.54, "mean_absolute_difference_as_percent_of_the_mean_size": 36.2, "mean_absolute_difference_in_changes_between_members_as_percent_of_their_mean_size": 6.4}}}]}